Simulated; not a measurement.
{"formula": "HfCu2", "space_group": "I4/mmm", "property": "Bader charges", "method": {"name": "r²SCAN, with Bader's analysis of the density", "program": "our DFT code", "known_error": "In our tests on over 100 crystals, our DFT code's and VASP's mean charges of an element differed by 0.01 e in the median, and by about 0.3 e at most, in perchlorates, where our DFT code's match a calculation with all the electrons."}, "notes": ["A Bader charge is not an oxidation state: in a salt it's usually smaller, and in an alloy it also counts how the atoms share the space.", "Our own script averages the atoms' charges, and gives any maximum of the density on a bond between two like atoms of a non-metal or metalloid to those atoms.", "Electrons between the atoms, as in an electride, count as an atom's unless the density has a maximum there.", "The values leave out spin–orbit coupling."], "caution": "The crystal's structure or ground state is in some doubt; see the notes after the results.", "values": {"mean_charges_e": {"Hf": 1.38, "Cu": -0.69}, "mean_basin_volumes_Å3": {"Hf": 14.4, "Cu": 15.1}}, "structure": {"cell": {"a": 3.259, "c": 8.379}, "sites": [["Hf", "2a", 0, 0, 0], ["Cu", "4e", 0, 0, 0.3214]], "relaxed_in": "r²SCAN", "starting_structure": "a calculated one from the Alexandria database"}, "ground_state": {"method": "r²SCAN", "program": "our DFT code", "energy_above_hull_meV_per_atom": 60, "magnetic_order": "none"}, "notes_on_the_results": {"notes": ["The remaining notes are on the crystal's structure and ground state.", "Another structure of this formula, one from Alexandria in space group P6/mmm, lies 18 meV per atom below the crystal."]}, "run_times": {"this_property": ["Our DFT code, r²SCAN single point with Bader charges (3 atoms, 4,800 k-points): 21 s on 4 vCPUs (Intel Xeon)."]}}